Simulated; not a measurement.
{"material": "amorphous Al₀.₉Si₀.₁O₁.₃₃N₀.₁₅ on 4H-SiC", "family": "amorphous insulators on GaN and silicon carbide", "design": {"channel": "4H-SiC", "host": "Al", "guest": "Si", "share": 0.1, "nitrogen": 0.1}, "what": "one cell of amorphous Al₀.₉Si₀.₁O₁.₃₃N₀.₁₅", "formula": "Al45N7O67Si5", "method": "Quenched from the melt with the learned potential PET-MAD, which also gave the vibrations, and relaxed with its cell in r²SCAN (our DFT code). The gap with vibrations is from one snapshot, so its difference from the gap at rest is noisy. A gap is at Γ. It passes over one filled level for every 20 anions, and up to as many empty ones that are spread over fewer than ten atoms. Our DFT code is version 0.2.0, and VASP is version 6.6.1, in our patched build r10. PET-MAD gives forces in two ways, as the gradient of its energy and by a quicker direct prediction, which needn't agree with it. This cell was quenched with the gradient, and the glasses in the method's own check against measurements with the direct forces. The optical permittivity is from r²SCAN in VASP.", "check_against_measurements": {"summary": "Barriers for holes were compared with 18 photoemission values from three groups, mostly of simple oxides on GaN. A change of insulator within one group's values was 0.63 eV off, against 1.03 eV for predicting no change, but among the metal oxides alone it was hardly better than predicting no change. Barriers for electrons failed the same check (1.6 eV off, no better than no change), and oxynitrides, the interface's own dipole and the other properties are unchecked.", "properties": {"barrier for holes": {"bar": "missed, with an error in a change of 0.63 eV, where 0.5 was allowed and predicting no change gives 1.03", "least_change_taken_as_resolved": "0.65 eV"}}, "failed": {"barrier for electrons": "an error in a change of 1.63 eV, against a bar of 0.50 and 1.60 for predicting no change"}}, "known_limit": "Against 12 measured cases on GaN and SiC, ten of this method's conduction edges were within about 0.8 eV, as often high as low. MgO's was about 3 eV too low, and that of an oxide of Al and Ti 1.5 eV too high. So a change in the barrier for electrons between insulators was no better than predicting none.", "caveats": ["By our own rule, a cell is partly crystallised if its cations' strongest Bragg peak is over half a perfect crystal's. Glassy ones have 0.15 to 0.4 of it, and some lie between.", "The hybrid's gaps of these glasses can miss those of real films by about 2 eV either way. Silica's is 9.9 eV against a measured 8.9 (Afanas'ev and Stesmans, 2000), and MgO's barriers on GaN are 2.3 eV for holes and 0.1 for electrons, against a measured 1.2 and 2.8 (Supardan and colleagues, 2019)."], "quench_ps": 13.8, "partly_crystallised": false, "density_g_cm3": 2.936, "optical_permittivity_zz": 2.787, "gap_ev": {"r2scan": 4.036, "hse06": 4.966, "dielectric_dependent_pbe0": 6.685, "dielectric_dependent_pbe0_with_vibrations": 6.643}, "cations": {"Al": {"anions_around": 4.444, "median_bond_angstrom": 1.82}, "Si": {"anions_around": 4.0, "median_bond_angstrom": 1.65}}, "largest_force_left_ev_angstrom": 0.04, "structure_from_learned_potential": {"lattice_angstrom": [[11.301, 0.0, 0.0], [0.0, 11.301, 0.0], [0.0, 0.0, 11.301]], "sites_fractional": [["Al", 0.076, 0.8556, 0.2782], ["O", 0.9711, 0.1841, 0.9243], ["O", 0.9694, 0.9543, 0.7486], ["O", 0.8597, 0.7391, 0.8232], ["Al", 0.3482, 0.0984, 0.9568], ["Al", 0.185, 0.962, 0.0631], ["O", 0.3211, 0.9649, 0.4306], ["Al", 0.9539, 0.3407, 0.2086], ["Al", 0.4843, 0.0096, 0.4473], ["Al", 0.1611, 0.2571, 0.2878], ["Al", 0.6534, 0.2546, 0.7248], ["O", 0.6657, 0.3791, 0.032], ["O", 0.3144, 0.1988, 0.8398], ["O", 0.5596, 0.7584, 0.2168], ["O", 0.1919, 0.1044, 0.9985], ["Al", 0.0176, 0.4587, 0.4483], ["Al", 0.9018, 0.3568, 0.68], ["O", 0.5273, 0.5296, 0.595], ["Al", 0.5642, 0.6558, 0.0943], ["Al", 0.8379, 0.8509, 0.2042], ["N", 0.8646, 0.0862, 0.4842], ["Al", 0.2221, 0.5064, 0.9425], ["O", 0.5038, 0.7427, 0.9763], ["O", 0.4632, 0.2021, 0.9974], ["O", 0.7903, 0.7422, 0.3013], ["O", 0.4811, 0.3246, 0.1924], ["O", 0.4637, 0.1784, 0.4275], ["Si", 0.0752, 0.8874, 0.6724], ["O", 0.8025, 0.5801, 0.6324], ["O", 0.1962, 0.6162, 0.0474], ["Si", 0.5433, 0.2853, 0.4816], ["O", 0.3472, 0.9691, 0.0832], ["O", 0.5764, 0.5524, 0.8228], ["Al", 0.3741, 0.4337, 0.1512], ["O", 0.6043, 0.7366, 0.6635], ["O", 0.95, 0.201, 0.6897], ["O", 0.8064, 0.0058, 0.8761], ["N", 0.9177, 0.3492, 0.5161], ["O", 0.9075, 0.409, 0.0725], ["Al", 0.2516, 0.7147, 0.721], ["Al", 0.8096, 0.3252, 0.3884], ["O", 0.1287, 0.8359, 0.9968], ["O", 0.8135, 0.8246, 0.0514], ["Al", 0.5967, 0.8749, 0.5939], ["Al", 0.0914, 0.233, 0.9986], ["Al", 0.088, 0.6805, 0.5104], ["Si", 0.6121, 0.0279, 0.1939], ["Al", 0.9812, 0.1906, 0.5302], ["Al", 0.9153, 0.6422, 0.7132], ["Al", 0.6629, 0.6149, 0.588], ["O", 0.1664, 0.9638, 0.2161], ["O", 0.397, 0.6522, 0.3995], ["O", 0.3612, 0.3909, 0.7517], ["O", 0.764, 0.358, 0.76], ["O", 0.0586, 0.3837, 0.3201], ["Al", 0.7663, 0.4648, 0.1233], ["O", 0.5414, 0.2981, 0.6251], ["O", 0.4651, 0.3908, 0.418], ["Al", 0.6847, 0.4427, 0.8797], ["Al", 0.9215, 0.0994, 0.8103], ["O", 0.2787, 0.3676, 0.2608], ["O", 0.9813, 0.4885, 0.7565], ["O", 0.1229, 0.5262, 0.5466], ["O", 0.7284, 0.1296, 0.6918], ["Al", 0.2744, 0.2566, 0.701], ["Al", 0.3944, 0.2656, 0.3084], ["O", 0.7516, 0.9146, 0.6301], ["Al", 0.8261, 0.6799, 0.9698], ["Al", 0.4145, 0.6949, 0.2502], ["N", 0.0321, 0.7419, 0.6508], ["O", 0.3965, 0.7553, 0.7713], ["O", 0.559, 0.8493, 0.4438], ["O", 0.1054, 0.3971, 0.9453], ["Al", 0.6379, 0.7548, 0.35], ["O", 0.1062, 0.9736, 0.5631], ["Al", 0.8131, 0.594, 0.3607], ["O", 0.2095, 0.5771, 0.794], ["Al", 0.1325, 0.4774, 0.6945], ["Al", 0.5757, 0.2614, 0.0912], ["N", 0.8154, 0.4495, 0.279], ["Si", 0.7516, 0.0536, 0.5709], ["Si", 0.0885, 0.7101, 0.0548], ["O", 0.8133, 0.528, 0.9053], ["O", 0.0257, 0.7462, 0.1794], ["Al", 0.5012, 0.5431, 0.4396], ["O", 0.4617, 0.9484, 0.6251], ["Al", 0.5008, 0.4439, 0.7176], ["Al", 0.3684, 0.911, 0.7407], ["O", 0.3407, 0.4153, 0.9928], ["Al", 0.4092, 0.3131, 0.8916], ["N", 0.595, 0.9672, 0.0612], ["Al", 0.8114, 0.8805, 0.7739], ["O", 0.6632, 0.8358, 0.8516], ["O", 0.2088, 0.8739, 0.7433], ["O", 0.1117, 0.1745, 0.4313], ["O", 0.7359, 0.9739, 0.2567], ["Al", 0.8577, 0.0662, 0.3253], ["O", 0.9452, 0.9421, 0.2755], ["O", 0.4936, 0.0094, 0.279], ["Al", 0.3267, 0.9853, 0.2552], ["O", 0.2902, 0.1486, 0.2763], ["O", 0.9576, 0.6043, 0.4268], ["O", 0.6263, 0.0442, 0.506], ["O", 0.7153, 0.6119, 0.0792], ["Al", 0.2127, 0.0687, 0.5006], ["O", 0.1359, 0.779, 0.3967], ["O", 0.3284, 0.8188, 0.2701], ["O", 0.8738, 0.2188, 0.2837], ["Al", 0.715, 0.9242, 0.9715], ["O", 0.0747, 0.2476, 0.1526], ["O", 0.4069, 0.9732, 0.8769], ["Al", 0.2957, 0.787, 0.4288], ["O", 0.9819, 0.6327, 0.9882], ["O", 0.1436, 0.3292, 0.6814], ["O", 0.6766, 0.2859, 0.4449], ["N", 0.4446, 0.5719, 0.1579], ["Al", 0.4669, 0.8944, 0.0037], ["O", 0.5626, 0.332, 0.8339], ["Al", 0.5497, 0.7184, 0.8167], ["Al", 0.9623, 0.4748, 0.9385], ["O", 0.2945, 0.1445, 0.6027], ["O", 0.2549, 0.721, 0.5671], ["N", 0.6547, 0.61, 0.4243], ["O", 0.6503, 0.164, 0.1791]]}, "structure_after_r2scan": {"lattice_angstrom": [[11.381, 0.049, -0.005], [0.049, 10.927, 0.075], [-0.005, 0.075, 11.483]], "sites_fractional": [["Al", 0.0761, 0.8534, 0.2778], ["O", 0.9704, 0.1911, 0.9253], ["O", 0.9653, 0.9594, 0.7496], ["O", 0.8527, 0.739, 0.8172], ["Al", 0.3438, 0.1005, 0.9644], ["Al", 0.185, 0.9604, 0.0659], ["O", 0.3222, 0.9627, 0.4373], ["Al", 0.953, 0.3411, 0.21], ["Al", 0.4906, 0.0057, 0.4478], ["Al", 0.1633, 0.2603, 0.2884], ["Al", 0.6472, 0.2446, 0.7277], ["O", 0.6634, 0.3766, 0.0318], ["O", 0.3074, 0.206, 0.853], ["O", 0.5648, 0.7605, 0.2207], ["O", 0.1891, 0.1062, 0.0033], ["Al", 0.0189, 0.4577, 0.4473], ["Al", 0.8816, 0.3772, 0.6688], ["O", 0.5387, 0.52, 0.5946], ["Al", 0.5649, 0.661, 0.0948], ["Al", 0.8492, 0.8437, 0.1948], ["N", 0.87, 0.0854, 0.4824], ["Al", 0.2192, 0.5112, 0.9411], ["O", 0.5043, 0.743, 0.9725], ["O", 0.459, 0.2041, 0.0037], ["O", 0.794, 0.7368, 0.2919], ["O", 0.4782, 0.3262, 0.1949], ["O", 0.4536, 0.1754, 0.435], ["Si", 0.0694, 0.8885, 0.6744], ["O", 0.8109, 0.5537, 0.6388], ["O", 0.1899, 0.6172, 0.0494], ["Si", 0.542, 0.28, 0.4857], ["O", 0.347, 0.9663, 0.0802], ["O", 0.5727, 0.5499, 0.8236], ["Al", 0.3711, 0.439, 0.1507], ["O", 0.6167, 0.7256, 0.6676], ["O", 0.9445, 0.2136, 0.6899], ["O", 0.8028, 0.0168, 0.8731], ["N", 0.9136, 0.3511, 0.5104], ["O", 0.9071, 0.4062, 0.0721], ["Al", 0.2641, 0.7197, 0.7198], ["Al", 0.8079, 0.3205, 0.3862], ["O", 0.1181, 0.8411, 0.9965], ["O", 0.8157, 0.8281, 0.0442], ["Al", 0.6001, 0.8647, 0.5958], ["Al", 0.0889, 0.2349, 0.0034], ["Al", 0.0861, 0.6824, 0.5123], ["Si", 0.612, 0.0232, 0.1941], ["Al", 0.984, 0.1923, 0.5361], ["Al", 0.9165, 0.6404, 0.7138], ["Al", 0.6743, 0.6029, 0.5892], ["O", 0.1686, 0.9613, 0.2159], ["O", 0.4044, 0.6527, 0.4051], ["O", 0.3628, 0.3904, 0.7516], ["O", 0.7534, 0.3546, 0.7588], ["O", 0.0578, 0.3854, 0.3194], ["Al", 0.7658, 0.4625, 0.1203], ["O", 0.5352, 0.285, 0.6276], ["O", 0.4632, 0.3901, 0.4206], ["Al", 0.6812, 0.4375, 0.8809], ["Al", 0.9207, 0.11, 0.8099], ["O", 0.2778, 0.3757, 0.2622], ["O", 0.9857, 0.4854, 0.7571], ["O", 0.1196, 0.5235, 0.548], ["O", 0.7278, 0.1254, 0.6826], ["Al", 0.2801, 0.2457, 0.7102], ["Al", 0.3934, 0.2705, 0.312], ["O", 0.7513, 0.9106, 0.6233], ["Al", 0.8225, 0.6797, 0.9631], ["Al", 0.4224, 0.6964, 0.2565], ["N", 0.0208, 0.7453, 0.6447], ["O", 0.4036, 0.7688, 0.7621], ["O", 0.5679, 0.8481, 0.4462], ["O", 0.1063, 0.3977, 0.9451], ["Al", 0.6484, 0.7592, 0.3482], ["O", 0.0983, 0.9764, 0.5641], ["Al", 0.8168, 0.5901, 0.3575], ["O", 0.2105, 0.5792, 0.7918], ["Al", 0.1351, 0.4712, 0.6938], ["Al", 0.5715, 0.2608, 0.0953], ["N", 0.8152, 0.4472, 0.2735], ["Si", 0.7529, 0.0539, 0.5619], ["Si", 0.0797, 0.7106, 0.0525], ["O", 0.8119, 0.522, 0.9022], ["O", 0.0163, 0.7472, 0.1764], ["Al", 0.5109, 0.5423, 0.4428], ["O", 0.4748, 0.9546, 0.6196], ["Al", 0.502, 0.4413, 0.7192], ["Al", 0.3604, 0.9481, 0.7257], ["O", 0.3408, 0.4239, 0.9935], ["Al", 0.4084, 0.3179, 0.8964], ["N", 0.5937, 0.9696, 0.0597], ["Al", 0.8066, 0.8884, 0.7709], ["O", 0.6599, 0.8449, 0.8485], ["O", 0.2042, 0.8751, 0.7409], ["O", 0.1264, 0.1812, 0.4441], ["O", 0.7357, 0.9656, 0.2553], ["Al", 0.8546, 0.0606, 0.3267], ["O", 0.9461, 0.9412, 0.2735], ["O", 0.4938, 0.0078, 0.2795], ["Al", 0.3282, 0.986, 0.256], ["O", 0.292, 0.1503, 0.2745], ["O", 0.9568, 0.6068, 0.4259], ["O", 0.6342, 0.057, 0.4878], ["O", 0.7141, 0.6138, 0.0726], ["Al", 0.216, 0.0627, 0.5131], ["O", 0.1377, 0.7745, 0.3942], ["O", 0.3304, 0.819, 0.2754], ["O", 0.8735, 0.2147, 0.2819], ["Al", 0.7141, 0.9319, 0.969], ["O", 0.076, 0.2479, 0.1557], ["O", 0.4042, 0.983, 0.8717], ["Al", 0.2958, 0.7839, 0.4303], ["O", 0.9772, 0.6328, 0.9838], ["O", 0.1565, 0.3195, 0.6682], ["O", 0.6731, 0.2972, 0.447], ["N", 0.4474, 0.5762, 0.1596], ["Al", 0.4677, 0.8991, 0.9945], ["O", 0.5592, 0.3236, 0.8355], ["Al", 0.5491, 0.7219, 0.815], ["Al", 0.96, 0.4677, 0.9361], ["O", 0.2934, 0.0987, 0.6455], ["O", 0.2518, 0.7206, 0.568], ["N", 0.6647, 0.6094, 0.4284], ["O", 0.6498, 0.1645, 0.1843]]}, "run_times": ["r²SCAN and HSE06 on the channel's crystal in our DFT code (8 atoms): 8 s on 16 vCPUs (Intel Xeon).", "melt and quench of the insulator on the channel with PET-MAD, 10 runs (296 atoms): 666 to 1,850 s each on 16 vCPUs (AMD EPYC, Intel Xeon).", "r²SCAN relaxation of the stack in our DFT code, 10 runs (392 atoms): 153 to 398 s each on 16 vCPUs (AMD EPYC, Intel Xeon).", "melt, quench and vibrations of the glass with PET-MAD, on its energy's gradient, 6 runs (124 atoms): 4,010 to 4,184 s each on 4 vCPUs (AMD EPYC).", "r²SCAN relaxation of the glass in our DFT code, 6 runs (124 atoms): 104 to 525 s each on 16 vCPUs (AMD EPYC, Intel Xeon).", "levels of the glass in our DFT code, once with HSE06 and twice with dielectric-dependent PBE0, 6 runs (124 atoms): 136 to 225 s each on 16 vCPUs (AMD EPYC, Intel Xeon)."]}